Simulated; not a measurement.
{"formula": "C15H18N2O", "space_group": "P-1", "property": "electric field gradients and quadrupole couplings", "method": {"name": "r²SCAN+rVV10", "program": "dft", "known_error": "In our tests on 74 crystals, 83 quadrupole couplings of various elements lay typically 10% from the measured ones, and within 25% four times in five, though small ones can be far off."}, "notes": ["The gradients are for atoms at rest. Vzz is the tensor's principal value of largest size. A coupling is the size of eQVzz/h, for the isotope's tabulated quadrupole moment Q (Stone, IAEA, INDC(NDS)-0833, 2021). A site's number counts its element's sites in the structure's order.", "Our tests had no ²H, and no ¹⁴N in a molecule. Where water or a CH₃, NH₃ or NH₄ group turns, a measured coupling is an average, and can be far smaller.", "The remaining notes are on the crystal's structure and ground state.", "In a crystal of molecules, the gap in r²SCAN+rVV10 was typically 35 to 45% narrower than by G₀W₀ in our tests."], "caution": "Some of these results are doubtful; see the notes after them.", "structure": {"cell": {"a": 5.282, "b": 9.927, "c": 12.208, "alpha": 75.98, "beta": 85.28, "gamma": 83.85}, "sites": [["C", "2i", 0.0582, 0.0809, 0.2831], ["C", "2i", 0.0914, 0.3564, 0.1647], ["C", "2i", 0.0906, 0.721, 0.8629], ["C", "2i", 0.1078, 0.8585, 0.8024], ["C", "2i", 0.1355, 0.7257, 0.4629], ["C", "2i", 0.1757, 0.6444, 0.3709], ["C", "2i", 0.1992, 0.8755, 0.4192], ["C", "2i", 0.242, 0.1572, 0.3096], ["C", "2i", 0.2533, 0.2954, 0.2497], ["C", "2i", 0.2861, 0.8407, 0.0422], ["C", "2i", 0.2995, 0.6579, 0.562], ["C", "2i", 0.3088, 0.3202, 0.8578], ["C", "2i", 0.3708, 0.7108, 0.019], ["C", "2i", 0.3703, 0.1904, 0.8346], ["C", "2i", 0.4183, 0.8897, 0.1152], ["H", "2i", 0.0656, 0.2712, 0.5063], ["H", "2i", 0.072, 0.6968, 0.2964], ["H", "2i", 0.1086, 0.4622, 0.1164], ["H", "2i", 0.1137, 0.5396, 0.4021], ["H", "2i", 0.1192, 0.8999, 0.0036], ["H", "2i", 0.1523, 0.3892, 0.8173], ["H", "2i", 0.1852, 0.9285, 0.4891], ["H", "2i", 0.253, 0.919, 0.8186], ["H", "2i", 0.2634, 0.5489, 0.5956], ["H", "2i", 0.2613, 0.7115, 0.6307], ["H", "2i", 0.2597, 0.1554, 0.7776], ["H", "2i", 0.318, 0.5512, 0.9472], ["H", "2i", 0.3776, 0.6336, 0.3438], ["H", "2i", 0.374, 0.1116, 0.3746], ["H", "2i", 0.3556, 0.9904, 0.1327], ["H", "2i", 0.395, 0.8786, 0.3809], ["H", "2i", 0.3954, 0.3561, 0.2687], ["H", "2i", 0.5022, 0.6598, 0.5348], ["O", "2i", 0.024, 0.9461, 0.3364], ["N", "2i", 0.2552, 0.6535, 0.9471], ["N", "2i", 0.4324, 0.3699, 0.9284]], "relaxed_in": "r²SCAN+rVV10", "starting_structure": "a measured one from the Crystallography Open Database"}, "values": {"sites": {"C1": {"Vzz_1e21_V_per_m2": -3.52, "asymmetry": 0.16}, "C2": {"Vzz_1e21_V_per_m2": 1.88, "asymmetry": 0.38}, "C3": {"Vzz_1e21_V_per_m2": -2.89, "asymmetry": 0.34}, "C4": {"Vzz_1e21_V_per_m2": 1.35, "asymmetry": 0.2}, "C5": {"Vzz_1e21_V_per_m2": -0.46, "asymmetry": 0.79}, "C6": {"Vzz_1e21_V_per_m2": 0.54, "asymmetry": 0.29}, "C7": {"Vzz_1e21_V_per_m2": 4.28, "asymmetry": 0.01}, "C8": {"Vzz_1e21_V_per_m2": 1.41, "asymmetry": 0.39}, "C9": {"Vzz_1e21_V_per_m2": 3.13, "asymmetry": 0.13}, "C10": {"Vzz_1e21_V_per_m2": 1.82, "asymmetry": 0.43}, "C11": {"Vzz_1e21_V_per_m2": 0.52, "asymmetry": 0.65}, "C12": {"Vzz_1e21_V_per_m2": 3.02, "asymmetry": 0.66}, "C13": {"Vzz_1e21_V_per_m2": -2.19, "asymmetry": 0.96}, "C14": {"Vzz_1e21_V_per_m2": 2.07, "asymmetry": 0.14}, "C15": {"Vzz_1e21_V_per_m2": 3.75, "asymmetry": 0.08}, "H1": {"Vzz_1e21_V_per_m2": 2.69, "asymmetry": 0.02, "isotope": "2H", "quadrupole_coupling_size_MHz": 0.186, "highest_NQR_line_MHz": 0.14}, "H2": {"Vzz_1e21_V_per_m2": 2.85, "asymmetry": 0.02, "isotope": "2H", "quadrupole_coupling_size_MHz": 0.197, "highest_NQR_line_MHz": 0.149}, "H3": {"Vzz_1e21_V_per_m2": 2.9, "asymmetry": 0.07, "isotope": "2H", "quadrupole_coupling_size_MHz": 0.201, "highest_NQR_line_MHz": 0.154}, "H4": {"Vzz_1e21_V_per_m2": 2.82, "asymmetry": 0.02, "isotope": "2H", "quadrupole_coupling_size_MHz": 0.195, "highest_NQR_line_MHz": 0.147}, "H5": {"Vzz_1e21_V_per_m2": 2.93, "asymmetry": 0.08, "isotope": "2H", "quadrupole_coupling_size_MHz": 0.203, "highest_NQR_line_MHz": 0.156}, "H6": {"Vzz_1e21_V_per_m2": 2.8, "asymmetry": 0.08, "isotope": "2H", "quadrupole_coupling_size_MHz": 0.194, "highest_NQR_line_MHz": 0.149}, "H7": {"Vzz_1e21_V_per_m2": 2.6, "asymmetry": 0.07, "isotope": "2H", "quadrupole_coupling_size_MHz": 0.18, "highest_NQR_line_MHz": 0.138}, "H8": {"Vzz_1e21_V_per_m2": 2.94, "asymmetry": 0.09, "isotope": "2H", "quadrupole_coupling_size_MHz": 0.203, "highest_NQR_line_MHz": 0.157}, "H9": {"Vzz_1e21_V_per_m2": 2.82, "asymmetry": 0.03, "isotope": "2H", "quadrupole_coupling_size_MHz": 0.195, "highest_NQR_line_MHz": 0.148}, "H10": {"Vzz_1e21_V_per_m2": 2.76, "asymmetry": 0.03, "isotope": "2H", "quadrupole_coupling_size_MHz": 0.191, "highest_NQR_line_MHz": 0.145}, "H11": {"Vzz_1e21_V_per_m2": 2.85, "asymmetry": 0.09, "isotope": "2H", "quadrupole_coupling_size_MHz": 0.197, "highest_NQR_line_MHz": 0.152}, "H12": {"Vzz_1e21_V_per_m2": 2.58, "asymmetry": 0.26, "isotope": "2H", "quadrupole_coupling_size_MHz": 0.178, "highest_NQR_line_MHz": 0.145}, "H13": {"Vzz_1e21_V_per_m2": 2.79, "asymmetry": 0.03, "isotope": "2H", "quadrupole_coupling_size_MHz": 0.193, "highest_NQR_line_MHz": 0.146}, "H14": {"Vzz_1e21_V_per_m2": 2.96, "asymmetry": 0.1, "isotope": "2H", "quadrupole_coupling_size_MHz": 0.204, "highest_NQR_line_MHz": 0.158}, "H15": {"Vzz_1e21_V_per_m2": 2.83, "asymmetry": 0.05, "isotope": "2H", "quadrupole_coupling_size_MHz": 0.195, "highest_NQR_line_MHz": 0.149}, "H16": {"Vzz_1e21_V_per_m2": 2.58, "asymmetry": 0.07, "isotope": "2H", "quadrupole_coupling_size_MHz": 0.179, "highest_NQR_line_MHz": 0.137}, "H17": {"Vzz_1e21_V_per_m2": 2.9, "asymmetry": 0.06, "isotope": "2H", "quadrupole_coupling_size_MHz": 0.2, "highest_NQR_line_MHz": 0.153}, "H18": {"Vzz_1e21_V_per_m2": 2.78, "asymmetry": 0.03, "isotope": "2H", "quadrupole_coupling_size_MHz": 0.192, "highest_NQR_line_MHz": 0.145}, "O": {"Vzz_1e21_V_per_m2": 17.1, "asymmetry": 0.74, "isotope": "17O", "quadrupole_coupling_size_MHz": 10.6, "highest_NQR_line_MHz": 2.92}, "N1": {"Vzz_1e21_V_per_m2": -8.28, "asymmetry": 0.43, "Vzz_axis": "at 87° to the line to its nearest atom, an H", "isotope": "14N", "quadrupole_coupling_size_MHz": 4.09, "highest_NQR_line_MHz": 3.51}, "N2": {"Vzz_1e21_V_per_m2": -7.85, "asymmetry": 0.11, "Vzz_axis": "at 57° to its shortest bond (to C)", "isotope": "14N", "quadrupole_coupling_size_MHz": 3.88, "highest_NQR_line_MHz": 3.02}}}, "ground_state": {"method": "r²SCAN+rVV10", "program": "dft", "energy_above_hull_meV_per_atom": 150, "magnetic_order": "none"}, "notes_on_the_results": {"notes": ["By Löwdin's projections, N1's p orbital along the axis of Vzz holds 1.63 electrons, and the two across it 1.23 each on average; N2's p orbital along the axis of Vzz holds 1.57 electrons, and the two across it 1.19 each on average. These counts move charge from anions to cations, so they compare only between sites with like neighbours, and to about 0.03 electron. In our tests such counts followed large changes of a gradient, but not always those of about 10%.", "Where the asymmetry is near 1, Vzz's sign and axis say little."]}, "run_times": {"this_property": ["r²SCAN+rVV10 single point with electric field gradients (72 atoms, 80 k-points): 42 s on 16 vCPUs (Intel Xeon).", "r²SCAN+rVV10 single point (72 atoms, 80 k-points): 46 s on 16 vCPUs (AMD EPYC).", "Together these used 23 vCPU-minutes."]}}